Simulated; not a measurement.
{"formula": "Co2InGa", "space_group": "P4/mmm", "property": "Bader charges", "method": {"name": "r²SCAN, with Bader's analysis of the density", "program": "our DFT code", "known_error": "In our tests on over 100 crystals, our DFT code's and VASP's mean charges of an element differed by 0.01 e in the median, and by about 0.3 e at most, in perchlorates, where our DFT code's match a calculation with all the electrons."}, "notes": ["A Bader charge is not an oxidation state: in a salt it's usually smaller, and in an alloy it also counts how the atoms share the space.", "Our own script averages the atoms' charges, and gives any maximum of the density on a bond between two like atoms of a non-metal or metalloid to those atoms.", "Electrons between the atoms, as in an electride, count as an atom's unless the density has a maximum there.", "The remaining notes are on the crystal's structure and ground state.", "r²SCAN puts the magnetic metals Cr, Fe and Co too low in energy beside many of their compounds, so one that has been made can seem unstable, most of all where that element is among its competing phases.", "r²SCAN can give a metal moments that are too large, or that the real one lacks, and can choose the wrong order."], "caution": "The crystal's structure or ground state is in some doubt; see the notes after the results.", "structure": {"cell": {"a": 2.983, "c": 6.074}, "sites": [["Co", "2g", 0, 0, 0.2788], ["In", "1c", 0.5, 0.5, 0], ["Ga", "1d", 0.5, 0.5, 0.5]], "relaxed_in": "r²SCAN", "starting_structure": "a calculated one from the Alexandria database"}, "values": {"mean_charges_e": {"Co": -0.28, "In": 0.32, "Ga": 0.25}, "mean_basin_volumes_Å3": {"Co": 12.9, "In": 15.9, "Ga": 12.3}}, "ground_state": {"method": "r²SCAN", "program": "our DFT code", "energy_above_hull_meV_per_atom": 121, "magnetic_order": "antiferromagnetic"}, "notes_on_the_results": {"notes": ["The remaining notes are on the crystal's structure and ground state.", "In its magnetic order, a distortion strains the crystal by up to 2.0%, which is averaged out in the structure that is given."]}, "run_times": {"this_property": ["Our DFT code, r²SCAN single point with Bader charges (8 atoms, 2,048 k-points, spin-polarised): 47 s on 16 vCPUs (AMD EPYC)."]}}